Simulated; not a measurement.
{"formula": "TiTa2O6", "space_group": "P4_2/mnm", "property": "electronic permittivity and Born charges", "method": {"name": "HSE06 perturbation theory, with the ions held, on the structure from r²SCAN+U (U = 1.4 eV on Ti), in its magnetic order and averaged over that order's domains", "program": "dft", "known_error": "In our tests of HSE06 on 15 magnetic insulators, beside four in which it gave no value or didn't finish, the electronic permittivity was typically 6% from the measured one, and no crystal's mean error was much over 10%, except in two compounds of Eu, whose values were 20 and 51% too high."}, "notes": ["The indices and the reflectance, at normal incidence, hold well below the gap and above the vibrations, and the polarisability is by Clausius and Mossotti's relation. A single permittivity is a mean over directions, and the single index and the reflectance follow from the mean electronic permittivity. The principal indices are listed lowest first, and the birefringence is their spread.", "Tensors have x along a and y in the plane of a and b, and a Born tensor is that of the atom at its site's listed position, with a row for each direction of the field. An element's sites are numbered in the structure's order.", "The structure's stability wasn't tested in HSE06.", "The values leave out spin–orbit coupling.", "The remaining notes are on the crystal's structure and ground state.", "r²SCAN+U can choose the wrong magnetic order, or give one to a crystal that really has none.", "A U can give moments to a compound with one d electron that really has none, as it does the metal SrVO₃, and VO₂, whose ions really pair."], "caution": "Some of these results are doubtful; see the notes after them.", "values": {"electronic_permittivity": 7.93, "refractive_index": 2.82, "principal_refractive_indices": [2.545, 2.545, 3.293], "birefringence": 0.748, "reflectance_below_the_gap": 0.227, "electronic_polarisability_Å3_per_formula_unit": 17.7, "electronic_permittivity_tensor": [[6.48, 0, 0], [0, 6.48, 0], [0, 0, 10.8]], "born_charges_e": [{"site": "Ti", "mean": 0.79, "tensor": [[2.21, 0.94, 0], [0.94, 2.21, 0], [0, 0, -2.04]]}, {"site": "Ta", "mean": 8.06, "tensor": [[7.05, 0.94, 0], [0.94, 7.05, 0], [0, 0, 10.08]]}, {"site": "O1", "mean": -3.1, "tensor": [[-2.2, -0.87, 0], [-0.87, -2.2, 0], [0, 0, -4.88]]}, {"site": "O2", "mean": -2.68, "tensor": [[-2.98, -1.75, 0.79], [-1.75, -2.98, 0.79], [-0.83, -0.83, -2.09]]}]}, "structure": {"cell": {"a": 4.814, "c": 9.144}, "sites": [["Ti", "2a", 0, 0, 0], ["Ta", "4e", 0, 0, 0.3292], ["O", "4f", 0.3139, 0.3139, 0], ["O", "8j", 0.2924, 0.2924, 0.3227]], "relaxed_in": "r²SCAN+U (U = 1.4 eV on Ti)", "starting_structure": "a calculated one from the Alexandria database"}, "ground_state": {"method": "r²SCAN+U", "program": "dft", "energy_above_hull_meV_per_atom": 18, "magnetic_order": "antiferromagnetic"}, "notes_on_the_results": {"notes": ["Where the gap without exact exchange is narrow or closed, as it is here, HSE06's electronic permittivity can be far off."]}, "run_times": {"this_property": ["HSE06 single point (36 atoms, 24 k-points, spin-polarised): 14 min on 16 vCPUs (AMD EPYC).", "HSE06 DFPT permittivity and Born charges with their ground state (36 atoms, 24 k-points, spin-polarised): 1.8 h on 32 vCPUs (AMD EPYC).", "Together these used 60 vCPU-hours."]}}